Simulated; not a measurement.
{"formula": "Cu2O", "space_group": "Pn-3m", "property": "point defect", "of": {"defect": "F on O's site"}, "method": {"name": "HSE06 supercell at one k-point, with the atoms relaxed from where r²SCAN left them after a search in PBEsol, and corrected for its size, with r²SCAN's changes of energy in a larger supercell of 120 atoms", "program": "VASP 6.6.1, with our DFT code for the band gap and the permittivities, and pydefect 0.10.1 for the correction", "known_error": "Twenty donors' levels were 0.13 eV from measured ones on average, but the eight deeper than 0.1 eV were 0.3 off and the worst 1.2; those tests had no larger supercell and no relaxation in the hybrid."}, "notes": ["Charges from +1 to −1 were calculated, in a supercell of 54 atoms whose images lie 9.5 Å apart. There, at one mean-value k-point, away from Γ, VASP relaxed nine defect structures with PBEsol, and then, with r²SCAN, the best at each charge that the defect held. A relaxation stops, often at its first step in the second functional, once it is predicted to gain under 4 meV more in the first or 8 meV in the second, and that gain is counted. One that runs out of steps may have up to 50 meV left. The size correction (after Kumagai and Oba) uses a static permittivity of 9.2.", "Only the nearest neighbours are listed, so longer bonds may be left out.", "The remaining notes are on the crystal's structure and ground state.", "r²SCAN binds monovalent Cu in oxides too weakly against divalent Cu and the metal, by about 0.1 eV for each Cu atom in our test against measurement. So it makes Cu₂O unstable against CuO and Cu, though the real one is stable.", "r²SCAN puts Cu's and Ag's filled d levels too high, so such a compound's gap is typically 0.8 to 1.5 eV too narrow, and can close."], "caution": "Some of these results are doubtful; see the notes after them.", "structure": {"origin_choice": 2, "cell": {"a": 4.246}, "sites": [["Cu", "4b", 0, 0, 0], ["O", "2a", 0.25, 0.25, 0.25]], "relaxed_in": "r²SCAN", "starting_structure": "a measured one from the Crystallography Open Database"}, "values": {"host_band_gap_eV": 2.03, "stable_charges": [1, 0, -1], "transition_levels": [{"charges": "+1/0", "above_valence_band_eV": 0.61, "below_conduction_band_eV": 1.42}, {"charges": "0/-1", "above_valence_band_eV": 0.76, "below_conduction_band_eV": 1.27}], "capture_of_a_carrier": {"charge_before": 0, "captures": "electron", "zero_phonon_line_eV": 1.27, "relaxation_energy_eV": 0.13, "mean_phonon_energy_meV": 34, "huang_rhys_factor": 3.7, "classical_barrier_to_nonradiative_capture_eV": 2.62, "emission_peak_if_radiative_eV": 1.15, "emission_width_at_300_K_eV": 0.2}}, "ground_state": {"method": "r²SCAN", "program": "our DFT code", "energy_above_hull_meV_per_atom": 27, "magnetic_order": "none"}, "notes_on_the_results": {"notes": ["VASP then relaxed the perfect cell and three of the defect's structures in HSE06, on the same lattice. The perfect cell's atoms moved by up to 0.01 Å, which gained 0.01 eV, and the defect's structures were given the same moves beforehand. The valence-band top is the perfect cell's highest level, moved by r²SCAN's step from its k-point to the true top, and the gap of 2.0 eV is HSE06's by our DFT code.", "With r²SCAN, VASP also relaxed the states that are stable or nearly so in a larger supercell, of 120 atoms whose images lie 12.7 Å apart, and corrected them likewise. That changed their energies by +0.04 eV at +1, +0.01 eV at 0 and −0.01 eV at −1. HSE06 wasn't run in that cell, and its energies at those charges are given the same changes.", "As the Fermi level rises through the gap, the defect's charge goes from +1 to 0, then −1. (+1/0) lies 0.61 eV above the valence-band top and 1.42 eV below the conduction-band bottom. (0/−1) lies 0.76 eV above the valence-band top and 1.27 eV below the conduction-band bottom.", "Counting from the valence-band top, the study from r²SCAN's energies, in the same gap, has (+1/0) at 0.05 eV; (0/−1) at 1.03 eV.", "At a charge of +1, it has 4 Cu at 1.95 to 1.98 Å, where O had 4 Cu at 1.84 Å. At a charge of 0, with one unpaired electron, it has 6 Cu at 2.08 to 2.47 Å, where O had 4 Cu at 1.84 Å, and lies 1.6 Å off the site. At a charge of −1, it has 6 Cu at 2.17 to 2.37 Å and 1 O at 2.52 Å, where O had 4 Cu at 1.84 Å, and lies 1.7 Å off the site.", "The defect's own relaxation in HSE06 gained 0.03 eV at +1, 0.07 eV at 0 and 0.05 eV at −1.", "At a charge of 0 the defect can capture an electron from the conduction-band bottom, which frees 1.27 eV. The atoms then move, by 2.0 amu^½ Å in mass-weighted distance, and give 0.13 eV to phonons, so the emission peaks at 1.15 eV. By the forces that set off that motion, the phonons' mean energy is 34 meV, and so the Huang–Rhys factor is 3.7. That makes the band 0.15 eV wide at half its height in the cold, and 0.20 eV at 300 K. The two states' parabolas cross 2.6 eV up, which is the classical barrier to capture without light. Any error in HSE06's gap passes into these energies. Stiff modes rule the phonons' mean energy, so the Huang–Rhys factor is a lower bound. In our one test, HSE06 put the emission of C in GaN 0.6 eV too low.", "The charge 0 is stable by only 0.08 eV, which is within this method's error, so it may not be stable at all."]}, "run_times": {"this_property": ["Our DFT code, r²SCAN single point (6 atoms, 108 k-points): 4 s on 4 vCPUs (AMD EPYC).", "Our DFT code, HSE06 single point (6 atoms, 256 k-points): 11 s on 16 vCPUs (AMD EPYC).", "Our DFT code, r²SCAN single point with band energies (6 atoms, 256 k-points, bands at 4 k-points): 6 s on 4 vCPUs (AMD EPYC).", "Our DFT code, r²SCAN DFPT Γ-point phonons, permittivity and Born charges with their ground state (6 atoms, 500 k-points, 500-point k-mesh for the density and further k-points of its own for the field's response): 13 s on 16 vCPUs (AMD EPYC).", "pydefect, finite-size charge corrections, 14 runs: 1 to 3 s each on 4 vCPUs, summing to 28 s.", "Its runs, timed or not, include those on the perfect crystal, and the semilocal search for the defect's structures."]}}